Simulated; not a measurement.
{"formula": "Hf2RhIr", "space_group": "Cmcm", "property": "electric field gradients and quadrupole couplings", "method": {"name": "r²SCAN", "program": "dft", "known_error": "These runs use's own PAW data, which differ from the ground state's."}, "notes": ["The gradients are for atoms at rest. Vzz is the tensor's principal value of largest size. A coupling is the size of eQVzz/h, for the isotope's tabulated quadrupole moment Q (Stone, IAEA, INDC(NDS)-0833, 2021). A site's number counts its element's sites in the structure's order.", "Spin–orbit coupling is left out, which can move the gradients at and beside Hf and Ir. In our tests it moved some heavy elements' by next to nothing, and Bi's in Bi₂Se₃ by over half."], "caution": "Some of these results are doubtful; see the notes after them.", "values": {"sites": {"Hf1": {"Vzz_1e21_V_per_m2": -3.9, "asymmetry": 0.98, "isotope": "177Hf", "quadrupole_coupling_size_MHz": 318, "highest_NQR_line_MHz": 61.0}, "Hf2": {"Vzz_1e21_V_per_m2": 6.88, "asymmetry": 0.37, "isotope": "177Hf", "quadrupole_coupling_size_MHz": 561, "highest_NQR_line_MHz": 118}, "Rh": {"Vzz_1e21_V_per_m2": 6.13, "asymmetry": 0.36}, "Ir": {"Vzz_1e21_V_per_m2": 15.1, "asymmetry": 0.95, "Vzz_axis": "along a", "isotope": "191Ir", "quadrupole_coupling_size_MHz": 297, "highest_NQR_line_MHz": 169}}}, "structure": {"cell": {"a": 3.308, "b": 19.48, "c": 4.384}, "sites": [["Hf", "4c", 0, 0.0608, 0.25], ["Hf", "4c", 0, 0.8061, 0.25], ["Rh", "4c", 0, 0.6685, 0.25], ["Ir", "4c", 0, 0.4423, 0.25]], "relaxed_in": "r²SCAN", "starting_structure": "a calculated one from the Open Quantum Materials Database"}, "ground_state": {"method": "r²SCAN", "program": "dft", "energy_above_hull_meV_per_atom": 43, "magnetic_order": "none"}, "notes_on_the_results": {"notes": ["By Löwdin's projections in the DFT code, Ir's d orbitals hold 8.00 electrons, and dxy + dx²−y² − (dxz + dyz)/2 − dz² is −0.06, with z along the axis of Vzz. These counts move charge from anions to cations, so they compare only between sites with like neighbours, and to about 0.03 electron. A positive imbalance makes Vzz more positive, but uneven p orbitals, which aren't counted, often outweigh it.", "The gradient at Ir is less sure than the known error says.", "At Hf1, Hf2 and Rh, a coarser mesh of k-points may change the gradient by up to a quarter, or by 0.04 × 10²¹ V/m² where it is small.", "Where the asymmetry is near 1, Vzz's sign and axis say little.", "The remaining notes are on the crystal's structure and ground state.", "The crystal lies 43 meV per atom above another structure of this formula, one from OQMD in space group Cmcm too but with its atoms arranged differently."]}, "run_times": {"this_property": ["r²SCAN single point with electric field gradients (8 atoms, 2,750 k-points): 34 s on 16 vCPUs (Intel Xeon).", "r²SCAN single point with electric field gradients on a coarser k-mesh as a check (8 atoms, 1,440 k-points): 2.1 min on 4 vCPUs (Intel Xeon).", "r²SCAN single point (8 atoms, 640 k-points): 97 s on 4 vCPUs (Intel Xeon).", "Together these used 24 vCPU-minutes."]}}